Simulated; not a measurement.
{"formula": "SrMg2As2", "space_group": "P-3m1", "property": "Bader charges", "method": {"name": "r²SCAN+rVV10, with Bader's analysis of the density", "program": "our DFT code", "known_error": "In our tests on over 100 crystals, our DFT code's and VASP's mean charges of an element differed by 0.01 e in the median, and by about 0.3 e at most, in perchlorates, where our DFT code's match a calculation with all the electrons."}, "notes": ["A Bader charge is not an oxidation state: in a salt it's usually smaller, and in an alloy it also counts how the atoms share the space.", "Our own script averages the atoms' charges, and gives any maximum of the density on a bond between two like atoms of a non-metal or metalloid to those atoms.", "The remaining notes are on the crystal's structure and ground state.", "The gap in r²SCAN+rVV10 is typically 20 to 30% too narrow, by our tests."], "structure": {"cell": {"a": 4.402, "c": 7.381}, "sites": [["Sr", "1a", 0, 0, 0], ["Mg", "2d", "1/3", "2/3", 0.3714], ["As", "2d", "1/3", "2/3", 0.7381]], "relaxed_in": "r²SCAN+rVV10", "starting_structure": "a calculated one from the Materials Project"}, "values": {"mean_charges_e": {"Sr": 1.44, "Mg": 1.59, "As": -2.31}, "mean_basin_volumes_Å3": {"Sr": 19.7, "Mg": 7.0, "As": 45.1}}, "ground_state": {"method": "r²SCAN+rVV10", "program": "our DFT code", "energy_above_hull_meV_per_atom": 0, "magnetic_order": "none"}, "run_times": {"this_property": ["Our DFT code, r²SCAN+rVV10 single point with Bader charges (5 atoms, 375 k-points): 4 s on 4 vCPUs (AMD EPYC)."]}}